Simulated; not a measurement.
{"formula": "MgSnAsP", "space_group": "Cc", "property": "piezoelectric response", "method": {"name": "r²SCAN+rVV10, from the Berry phases and stresses of strained cells, the Born charges and the vibrations at Γ, at 0 K, with the response to a field in r²SCAN", "program": "dft", "known_error": "In our tests of r²SCAN on three crystals like wurtzite, d₃₃ was 2 to 20% from the measured one, and a soft crystal's coefficients, or those whose electrons' and atoms' parts largely cancel, can be much further off."}, "notes": ["The coefficients are the independent ones of one domain, in Voigt's notation, with x along a and y in the plane of a and b. e is for a held strain, and d for a free crystal.", "The values leave out spin–orbit coupling.", "The remaining notes are on the crystal's structure and ground state.", "The gap in r²SCAN+rVV10 is typically 20 to 30% too narrow, by our tests."], "caution": "Some of these results are doubtful; see the notes after them.", "values": {"largest_longitudinal_e_C_per_m2": 0.14, "largest_longitudinal_d_pC_per_N": 2.0, "largest_shear_d_pC_per_N": 3.7, "size_of_hydrostatic_d_pC_per_N": 0.3, "largest_longitudinal_g_mV_m_per_N": 19.6, "largest_thickness_coupling_k2_percent": 0.2, "largest_shear_thickness_coupling_k2_percent": 0.4, "largest_clamped_film_e31f_C_per_m2": 0.15, "largest_harvesting_figure_GPa": 0.2, "e_C_per_m2": {"e11": 0.01, "e12": -0.04, "e13": -0.02, "e15": -0.11, "e24": 0.12, "e26": 0.03, "e31": -0.1, "e32": 0.1, "e33": 0.0, "e35": 0.02}, "d_pC_per_N": {"d11": 0.2, "d12": -0.4, "d13": -0.1, "d15": -3.0, "d24": 3.1, "d26": 1.9, "d31": -1.4, "d32": 1.5, "d33": 0.0, "d35": 0.6}, "elastic_constants_GPa": {"C11": 99.0, "C12": 30.9, "C13": 49.3, "C22": 98.9, "C23": 49.4, "C33": 79.7, "C44": 37.9, "C55": 37.9, "C66": 17.9, "C15": -0.4, "C25": 0.2, "C35": -0.6, "C46": -0.4}}, "structure": {"cell": {"a": 8.455, "b": 8.457, "c": 7.181, "beta": 125.78}, "sites": [["Mg", "4a", 0, 0.1332, 0], ["Sn", "4a", 0.0102, 0.3784, 0.5001], ["As", "4a", 0.131, 0.1234, 0.7495], ["P", "4a", 0.1301, 0.3782, 0.2507]], "relaxed_in": "r²SCAN+rVV10", "starting_structure": "a calculated one from the Open Quantum Materials Database"}, "ground_state": {"method": "r²SCAN+rVV10", "program": "dft", "energy_above_hull_meV_per_atom": 2, "magnetic_order": "none"}, "notes_on_the_results": {"notes": ["The longitudinal e is largest in size along (x, y, z) = (−0.81, 0.00, 0.59), at −0.14 C/m². Of that, +0.64 comes from the electrons with the atoms held, and −0.78 from the atoms' shifts, to which the vibration at 324 cm⁻¹ (62% P and 29% Mg, by kinetic energy) gives −0.54.", "A plate's most nearly longitudinal thickness vibration has a coupling k² of up to 0.2%, with the plate's normal along (x, y, z) = (−0.82, 0.00, 0.58). Along it, the static permittivity with the cell held is 11.2, and the stiffness against stretching is 109 GPa. A shear thickness vibration's k² is up to 0.4%, with the normal along (x, y, z) = (−0.48, 0.54, 0.69). Its motion is along (x, y, z) = (0.73, 0.68, −0.04), with an e of 0.12 C/m² in size and a stiffness at zero field of 36.0 GPa. The static permittivity along that normal is 11.3.", "In a film that its substrate holds in the plane, the transverse coefficient e₃₁,f, which is the charge on its faces for a stretch in the plane, is up to 0.15 C/m² in size, with the film's normal along (x, y, z) = (0.71, 0.71, 0.01). With that normal, e₃₁,f is −0.15 C/m² for a stretch along (x, y, z) = (0.52, −0.53, 0.67), against +0.09 for one across that. Of the −0.15, +0.53 comes from the electrons with the atoms held, and −0.68 from the atoms' shifts. The harvesting figure e₃₁,f²/ε is up to 0.2 GPa, with the normal along (x, y, z) = (0.71, 0.71, 0.01), where the film's relative permittivity is 11.0.", "In size, the largest longitudinal d is 2.0 pC/N, along (x, y, z) = (−0.81, 0.00, 0.58). The largest voltage coefficient g of a plate with electrodes on its faces, which is d over the free crystal's permittivity, both along its normal, is 19.6 mV m/N, along (x, y, z) = (−0.82, 0.00, 0.57). The largest shear coefficient of any cut is 3.7 pC/N in size, with the field along b, and the shear in a plane that contains the field. The hydrostatic coefficient, which is the polarisation that an equal pressure on all sides gives, is 0.3 pC/N in size.", "The electrons' and the atoms' parts largely cancel, so e and the figures that follow from it are rough."]}, "run_times": {"this_property": ["r²SCAN+rVV10 finite-difference Γ-point phonons with their ground state (8 atoms, 120 k-points): 2.0 min on 16 vCPUs (AMD EPYC).", "r²SCAN DFPT permittivity and Born charges with their ground state (8 atoms, 120 k-points, 420-point k-mesh for the density and further k-points of its own for the field's response): 99 s on 16 vCPUs (AMD EPYC).", "r²SCAN+rVV10 single point with Berry-phase polarisation, 5 runs (8 atoms, 180 k-points): 61 to 72 s each on 4 vCPUs (AMD EPYC), summing to 5.8 min.", "r²SCAN+rVV10 single point with Berry-phase polarisation, 4 runs (8 atoms, 180 k-points): 30 to 40 s each on 16 vCPUs (AMD EPYC), summing to 2.3 min.", "Together these used 2.0 vCPU-hours."]}}